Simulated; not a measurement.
{"subject": "2H-MoSe₂ with Mn on 4.17% of the Mo sites (6.7×10²⁰ cm⁻³)", "series": ["Dopants on 4.17% of the Mo sites of 2H-MoSe₂ (6.7×10²⁰ cm⁻³)", "Mn on Mo in 2H-MoSe₂"], "host": {"name": "2H-MoSe₂", "space_group": "P6_3/mmc", "conventional_vectors_ang": {"a": [3.305, 0.0, 0.0], "b": [-1.653, 2.863, 0.0], "c": [0.0, 0.0, 13.093]}, "about": "Its lattice was relaxed beforehand in our DFT code, with r²SCAN+rVV10. It's the bulk layered crystal, and not a monolayer. Where the cell has several layers, only one holds a dopant.", "conduction_edge_at": "0.54 of the way from Γ to K", "valence_edge_at": "Γ"}, "cell": {"about": "One neutral dopant in a periodic cell with the undoped lattice, so the dopants form an ordered array, all of them substitutional, with no pairs, clusters or compensating defects. It doesn't show whether so much can be dissolved, or how much of it would be active in a real sample. In particular, one neutral dopant can't form a negative DX centre by taking another's electron.", "formula": "Mo23Se48Mn", "nearest_dopants_apart_ang": 11.4, "vectors_ang": [[9.916, -5.725, 0.0], [0.0, -11.45, 0.0], [0.0, 0.0, -13.093]]}, "structure": {"method": "r²SCAN+rVV10 in VASP 6.6.1 (our patched build), on a k-mesh of 3×3×3, through Γ, with our own optimiser. PBEsol first relaxed 6 starts with no symmetry in a cell of 72 atoms: the dopant on its site, with its neighbours moved out or in, with a bond broken in either of two ways, and shaken. r²SCAN+rVV10 then relaxed the lowest few there, each with the symmetry that it nearly had, and the best once more with no symmetry and a bond stretched. A form with less symmetry is taken only if it's lower by about 0.03 eV. In r²SCAN+rVV10, a dopant whose valence differs from the replaced atom's began with a moment, and unless one is given lost it, or was lower without it. A hybrid's own relaxation, which wasn't run, might trap a carrier that this leaves free.", "site": "Mo site, beside 6 Se", "point_group": "mm2", "keeps_the_site's_symmetry": false, "dopant's_move_ang": 0.13, "bonds_ang": ["Se 2.431", "Se 2.431", "Se 2.464", "Se 2.464", "Se 2.464", "Se 2.464"], "moment_bohr_magnetons": 1.0, "the_replaced_atom's_bonds_ang": ["Se 2.530", "Se 2.530", "Se 2.530", "Se 2.530", "Se 2.530", "Se 2.530"], "atoms_near_the_dopant_ang": ["Mn 0.000 0.000 0.000", "Se 1.564 -0.903 1.627", "Se 1.564 -0.903 -1.627", "Se -1.690 -0.839 1.585", "Se -1.690 -0.839 -1.585", "Se -0.119 1.883 1.585", "Se -0.119 1.883 -1.585", "Mo 1.581 -2.831 0.000", "Mo 3.242 0.047 0.000", "Mo 1.552 2.938 0.000", "Mo -1.768 -2.813 0.000", "Mo -3.459 0.108 0.000", "Mo -1.823 2.942 0.000", "Se 3.200 1.966 1.656", "Se 3.200 1.966 -1.656", "Se -0.103 -3.755 1.656", "Se -0.103 -3.755 -1.656"], "other_forms": [{"energy_over_it_eV": 0.07, "site": "Mo site, beside 6 Se", "point_group": "-6m2", "keeps_the_site's_symmetry": true, "dopant's_move_ang": 0.0, "bonds_ang": ["Se 2.452", "Se 2.452", "Se 2.452", "Se 2.452", "Se 2.452", "Se 2.452"], "moment_bohr_magnetons": 1.0}], "notes": ["Another site or form lies close, and the other methods might prefer it."]}, "lattice_strain": {"method": "r²SCAN+rVV10 in VASP 6.6.1 (our patched build): the doped cell's stress, less the undoped cell's and corrected for the plane waves' cutoff and the forces left on its atoms, over the host's stiffness. This is the strain that would free the cell, to first order, averaged over the dopant's orientations. It includes the free carriers' own effect. The bands below are at the undoped lattice, and the gap's further change is the undoped host's under this strain, in r²SCAN+rVV10.", "known_error": "Against measured lattices, for 17 dopants in Si, Ge, diamond, GaAs, GaSb and two oxides, the median error in the strain over the dopants' density was 0.25 Å³, or 9%, with every sign right, which passed our check. In those oxides, Nb's in SrTiO₃ was 1% too large, and Sn's in In₂O₃ 37% too small. It has no layered host.", "mean_linear_strain_percent": -0.014, "by_axis_percent": {"across c": 0.06, "along c": -0.163}, "linear_strain_over_the_dopants'_density_ang3": -0.21, "gap's_further_change_eV": -0.009}, "bands": {"method": "Each method is a self-consistent run in VASP 6.6.1 (our patched build) on the structure above, with a Gaussian smearing of 0.08 eV and no spin–orbit coupling. Our own script unfolds its orbitals by projecting them on the host's Bloch states. A doped cell's band edge is where most of the weight of the host's edge state has gone, so the dopant's own states may lie in the gap beyond it. Where the dopant splits degenerate states, an edge or valley is the mean of those that fold onto one k-point of the cell. Changes are from the same cell with no dopant, and an edge's own shift is against the mean potential at the cores of the host's atoms beyond the dopant's neighbours. A share on an atom is that of the weight within all the atoms' spheres. Carriers count as free where over half of their orbital (or 35%, if that gives a whole number of them) lies on the host's few states nearest the edge, or nearly all on its nearest dozen, and the edge itself holds some. Two filled orbitals that share one such state evenly count as one. The plane waves reach 430 eV, with the PAW files Mn_pv, Mo_sv and Se_GW. Levels are from the doped cell's valence edge, and their ranges are over the k-points that were run. The dopant's own are the states with over a quarter of their weight on it, within the energies that were looked at. For these levels, an edge that isn't well defined is taken as the undoped cell's, aligned by the potential at the cores, or, in a cell with no free carriers or partly filled band, as its lowest empty level, if that is higher.", "known_error": "Which of a dopant's carriers are bound, and its own levels, weren't checked against measurements, and one dopant in a cell can't be a mixture of charge states. Mo on 6.25% of In₂O₃'s In sites has no free electrons here in HSE06, though measured Mo-doped films have 2 to 5×10²⁰ cm⁻³. In our tests on F in ZnO and Al in Si, a cutoff of 620 eV with finer grids moved the meta-GGAs' change of gap, Fermi level and mass by at most 1%. For Al in 54 atoms of Si, a finer k-mesh moved HSE06's by 3%, 1% and under 1%. The array's shape matters. For 147 dopants in two shapes of cell, scaled to one concentration, r²SCAN's change of gap differed by a median of 0.012 eV (28% of it), and for one in ten by over 0.04 eV, or more than its own size. ", "r²SCAN, a meta-GGA": {"k_mesh": "3×3×3, through Γ", "spin": "It was started with a moment, and the array's moments are all parallel. An edge's level is the two spins' mean.", "outcome": "It gives no free carriers.", "moment_bohr_magnetons": {"cell": 1.0, "in_the_dopant's_sphere": 2.52, "in_its_neighbours'": -0.43}, "undoped_gap_eV": 0.998, "conduction_edge": {"shift_eV": 0.021, "weight_kept_percent": 70, "on_the_dopant_percent": 0.7, "split_in_the_majority_spin_between": [{"shift_eV": -0.373, "weight_percent": 12}, {"shift_eV": 0.004, "weight_percent": 36}, {"shift_eV": 0.06, "weight_percent": 14}, {"shift_eV": 0.111, "weight_percent": 19}, {"shift_eV": 0.246, "weight_percent": 13}], "minority_spin_over_majority_eV": -0.055}, "valence_edge": {"note": "It isn't well defined, since the dopant spreads its weight over levels that lie well apart.", "split_in_the_majority_spin_between": [{"shift_eV": -0.193, "weight_percent": 57}, {"shift_eV": 0.175, "weight_percent": 28}, {"shift_eV": 0.501, "weight_percent": 11}]}, "gap_between_the_cell's_filled_and_empty_bands_at_the_k_points_run_eV": 0.267, "next_valleys": [{"band": "conduction", "at": "0.25 of the way from K to H", "from_the_edge_when_undoped_eV": 0.179, "change_eV": 0.02}, {"band": "valence", "at": "K", "from_the_edge_when_undoped_eV": 0.322, "change_eV": null}], "impurity_bands_in_the_gap": [{"spin": "majority", "mean_eV": 0.2, "range_eV": [0.13, 0.23], "filled_percent": 100, "on_the_dopant_percent": 10, "on_its_neighbours_percent": 13, "can_hold_electrons": 1}, {"spin": "majority", "mean_eV": 0.77, "range_eV": [0.5, 1.06], "filled_percent": 0, "on_the_dopant_percent": 26, "on_its_neighbours_percent": 26, "can_hold_electrons": 4}], "dopant's_own_levels": [{"shell": "d", "lies": "in the gap", "spin": "majority", "mean_eV": 0.93, "range_eV": [0.77, 1.06], "filled_percent": 0, "on_the_dopant_percent": 38}], "energies_looked_at_eV": [-1.2, 1.9]}, "TASK, a meta-GGA made for band gaps": {"k_mesh": "3×3×3, through Γ", "spin": "It was started with a moment, and the array's moments are all parallel. An edge's level is the two spins' mean.", "outcome": "It gives no free carriers.", "moment_bohr_magnetons": {"cell": 1.0, "in_the_dopant's_sphere": 3.06, "in_its_neighbours'": -0.66}, "undoped_gap_eV": 1.223, "conduction_edge": {"shift_eV": 0.015, "weight_kept_percent": 76, "on_the_dopant_percent": 0.3, "split_in_the_minority_spin_between": [{"shift_eV": -0.056, "weight_percent": 54}, {"shift_eV": 0.031, "weight_percent": 22}, {"shift_eV": 0.159, "weight_percent": 10}], "minority_spin_over_majority_eV": -0.091}, "valence_edge": {"note": "It isn't well defined, since the dopant spreads its weight over levels that lie well apart.", "split_in_the_majority_spin_between": [{"shift_eV": -0.194, "weight_percent": 59}, {"shift_eV": 0.2, "weight_percent": 25}, {"shift_eV": 0.592, "weight_percent": 12}]}, "gap_between_the_cell's_filled_and_empty_bands_at_the_k_points_run_eV": 0.353, "next_valleys": [{"band": "conduction", "at": "0.25 of the way from K to H", "from_the_edge_when_undoped_eV": 0.033, "change_eV": 0.032}, {"band": "valence", "at": "K", "from_the_edge_when_undoped_eV": 0.329, "change_eV": null}], "impurity_bands_in_the_gap": [{"spin": "majority", "mean_eV": 0.21, "range_eV": [0.14, 0.24], "filled_percent": 100, "on_the_dopant_percent": 8, "on_its_neighbours_percent": 13, "can_hold_electrons": 1}, {"spin": "majority", "mean_eV": 0.73, "range_eV": [0.59, 0.85], "filled_percent": 0, "on_the_dopant_percent": 21, "on_its_neighbours_percent": 31, "can_hold_electrons": 4}], "dopant's_own_levels": [{"shell": "d", "lies": "in the gap", "spin": "majority", "mean_eV": 0.79, "range_eV": [0.71, 0.85], "filled_percent": 0, "on_the_dopant_percent": 34}], "energies_looked_at_eV": [-1.1, 2.2]}, "LAK, a meta-GGA made for gaps and bonding": {"k_mesh": "3×3×3, through Γ", "spin": "It was started with a moment, and the array's moments are all parallel. An edge's level is the two spins' mean.", "outcome": "It gives no free carriers.", "moment_bohr_magnetons": {"cell": 1.0, "in_the_dopant's_sphere": 2.73, "in_its_neighbours'": -0.51}, "undoped_gap_eV": 1.063, "conduction_edge": {"shift_eV": 0.016, "weight_kept_percent": 70, "on_the_dopant_percent": 0.6, "split_in_the_majority_spin_between": [{"shift_eV": -0.371, "weight_percent": 12}, {"shift_eV": 0.004, "weight_percent": 35}, {"shift_eV": 0.063, "weight_percent": 14}, {"shift_eV": 0.116, "weight_percent": 19}, {"shift_eV": 0.241, "weight_percent": 13}], "minority_spin_over_majority_eV": -0.07}, "valence_edge": {"note": "It isn't well defined, since the dopant spreads its weight over levels that lie well apart.", "split_in_the_majority_spin_between": [{"shift_eV": -0.205, "weight_percent": 55}, {"shift_eV": 0.147, "weight_percent": 29}, {"shift_eV": 0.584, "weight_percent": 13}]}, "gap_between_the_cell's_filled_and_empty_bands_at_the_k_points_run_eV": 0.397, "next_valleys": [{"band": "conduction", "at": "0.25 of the way from K to H", "from_the_edge_when_undoped_eV": 0.172, "change_eV": 0.044}, {"band": "valence", "at": "K", "from_the_edge_when_undoped_eV": 0.313, "change_eV": null}], "conduction_band_at_the_level_that_one_electron_for_each_dopant_would_reach": {"slope_over_the_undoped_band's": 0.98, "with_only_the_seven_nearest_put_down_to_the_array": 0.98, "with_the_array's_own_slowing": 0.86, "weight_kept_percent": 81, "on_the_dopant_percent": 0.8, "mostly_in_its_shell": "d", "on_the_replaced_atom_when_undoped_percent": 3.1}, "impurity_bands_in_the_gap": [{"spin": "majority", "mean_eV": 0.16, "range_eV": [0.09, 0.19], "filled_percent": 100, "on_the_dopant_percent": 9, "on_its_neighbours_percent": 13, "can_hold_electrons": 1}, {"spin": "majority", "mean_eV": 0.82, "range_eV": [0.58, 1.06], "filled_percent": 0, "on_the_dopant_percent": 24, "on_its_neighbours_percent": 27, "can_hold_electrons": 4}], "dopant's_own_levels": [{"shell": "d", "lies": "in the gap", "spin": "majority", "mean_eV": 0.95, "range_eV": [0.8, 1.06], "filled_percent": 0, "on_the_dopant_percent": 38}], "energies_looked_at_eV": [-1.2, 2.0]}, "no_result": {"HSE06": "It wasn't run in this cell."}, "agreement": "The methods agree on the number of free carriers."}, "run_times": ["PBEsol relaxation of a doped cell in VASP, 6 runs (72 atoms): 686 to 2,148 s each on 16 vCPUs (AMD EPYC, Intel Xeon).", "r²SCAN+rVV10 relaxation of a doped cell in VASP, 4 runs (72 atoms): 2,353 to 6,310 s each on 32 vCPUs (AMD EPYC, Intel Xeon).", "r²SCAN bands of the doped cell in VASP (72 atoms): 2,043 s on 32 vCPUs (AMD EPYC).", "r²SCAN bands of the undoped cell in VASP (72 atoms): 1,187 s on 32 vCPUs (Intel Xeon).", "TASK bands of the doped cell in VASP (72 atoms): 1,376 s on 32 vCPUs (AMD EPYC).", "TASK bands of the undoped cell in VASP (72 atoms): 847 s on 32 vCPUs (AMD EPYC).", "LAK bands of the doped cell in VASP (72 atoms): 1,964 s on 32 vCPUs (AMD EPYC).", "LAK bands of the undoped cell in VASP (72 atoms): 827 s on 32 vCPUs (Intel Xeon).", "r²SCAN+rVV10 stress of the doped cell in VASP (72 atoms): 3,806 s on 32 vCPUs (Intel Xeon).", "r²SCAN+rVV10 stress of the undoped cell in VASP (72 atoms): 1,005 s on 32 vCPUs (AMD EPYC)."]}